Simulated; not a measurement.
{"formula": "Cd2ZnAsI3", "space_group": "Pm", "property": "refractive index and optical absorption", "method": {"name": "r²SCAN+rVV10 by independent particles, moved to HSE06's gap, without excitons, local fields, phonons or spin–orbit coupling", "program": "dft", "known_error": "In our tests on 54 crystals with direct gaps over 1.2 eV, it missed the refractive index measured below the gap by 3% on average, while Abbe numbers were about a quarter too high, and absorption near the edge was often only half the measured."}, "notes": ["If p, d or f levels of I form a band edge, spin–orbit coupling mixes them, which can shrink the spread between polarisations.", "The onsets share the error of HSE06's gap. In our tests on 150 semiconductors to which it gave 1 to 4 eV, HSE06 missed the measured gap by 0.3 eV on average, and was up to about 1 eV too narrow in ionic ones.", "The remaining notes are on the crystal's structure and ground state.", "The gap in r²SCAN+rVV10 is typically 20 to 30% too narrow, by our tests."], "caution": "Some of these results are doubtful; see the notes after them.", "values": {"refractive_index_at_long_wavelengths": 2.33, "electronic_permittivity": 5.42, "refractive_index_at_589_nm": 2.56, "refractive_index_at_589_nm_by_polarisation": {"along a": 2.51, "along c": 2.55, "along b": 2.62}, "birefringence_at_long_wavelengths": 0.029, "birefringence_at_589_nm": 0.108, "abbe_number": null, "onset_of_direct_absorption_at_1_per_μm_eV": 1.99, "onset_above_band_gap_eV": 0.13, "onset_of_direct_absorption_at_10_per_μm_eV": 3.15, "direct_absorption_at_589_nm_per_μm": 1.3, "efficiency_of_an_ideal_solar_cell_0.5_μm_thick_by_direct_absorption_percent": 20.9}, "structure": {"cell": {"a": 7.144, "b": 4.454, "c": 7.758, "beta": 90.48}, "sites": [["Cd", "1a", 0, 0, 0], ["Cd", "1b", 0.0303, 0.5, 0.5796], ["Zn", "1a", 0.4702, 0, 0.7451], ["As", "1a", 0.1421, 0, 0.7009], ["I", "1a", 0.6106, 0, 0.0574], ["I", "1b", 0.1325, 0.5, 0.2112], ["I", "1b", 0.6151, 0.5, 0.5709]], "relaxed_in": "r²SCAN+rVV10", "starting_structure": "a calculated one, made by putting other elements into a structure from the Materials Project or the Crystallography Open Database and relaxing it with the learned potential PET-OMat"}, "ground_state": {"method": "r²SCAN+rVV10", "program": "dft", "energy_above_hull_meV_per_atom": 33, "magnetic_order": "none"}, "notes_on_the_results": {"notes": ["Every transition is moved up by 0.44 eV, which makes the least direct gap 1.86 eV, as in HSE06. That is also its band gap.", "The transition across r²SCAN+rVV10's least direct gap, at Γ, is allowed: its Kane energy 2|p|²/m is 2.67 eV, as a mean over polarisations.", "Some polarisation reaches 1 per μm at 1.88 eV, and at 2.58 eV all of them do, a spread of 0.70 eV. The first polarisation lies along b and the last at 10° from a, 90° apart.", "Up to 9 eV, the mean ε₂, smoothed by 0.1 eV, has peaks of 6.6 at 4.5 eV and 7.0 at 6.2 eV.", "Light of 589 nm lies above the direct gap, so the index there is the real part of a complex one, which we haven't tested and which can change fast with the wavelength. The mean index rises by 0.1239 from 656 to 486 nm, for an Abbe number of 12.6, which doesn't count, since the crystal absorbs at or near those wavelengths.", "Sunlight (AM1.5G) offers 17.9 mA/cm² above the band gap of 1.86 eV, of which a film 500 nm thick on a mirror, with no reflection at its front, absorbs 14.6. With only the radiative loss of a perfect absorber with that gap, a film's efficiency would be 20.9%."]}, "run_times": {"this_property": ["HSE06 single point with band energies (7 atoms, 72 k-points, bands at 2 k-points): 54 s on 16 vCPUs (Intel Xeon).", "r²SCAN+rVV10 single point with independent-particle optics (7 atoms, 72 k-points, 102 bands, k·p interpolation between the k-points): 87 s on 4 vCPUs (Intel Xeon).", "r²SCAN+rVV10 single point with independent-particle optics (7 atoms, 72 k-points, 1 k-point for the optics, 13 empty bands): 60 s on 4 vCPUs (Intel Xeon).", "Together these used 24 vCPU-minutes."]}}